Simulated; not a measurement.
{"formula": "Zn3N2", "space_group": "Ia-3", "property": "electronic permittivity and Born charges", "method": {"name": "HSE06 perturbation theory, with the ions held, on the structure from r²SCAN", "program": "our DFT code", "known_error": "In our tests of HSE06 on 19 crystals without moments, the electronic permittivity was typically 2% from the measured one, and at worst 35% too low."}, "notes": ["The structure's stability wasn't tested in HSE06."], "caution": "Some of these results are doubtful; see the notes after them.", "values": {"electronic_permittivity": null, "refractive_index": null, "principal_refractive_indices": null, "birefringence": null, "reflectance_below_the_gap": null, "electronic_polarisability_Å3_per_formula_unit": null, "electronic_permittivity_tensor": null, "born_charges_e": null}, "structure": {"cell": {"a": 9.717}, "sites": [["Zn", "48e", 0.0998, 0.1484, 0.6233], ["N", "8a", 0, 0, 0], ["N", "24d", 0.2706, 0, 0.25]], "relaxed_in": "r²SCAN", "starting_structure": "a calculated one from the Materials Project"}, "ground_state": {"method": "r²SCAN", "program": "our DFT code", "energy_above_hull_meV_per_atom": 0, "magnetic_order": "none"}, "notes_on_the_results": {"notes": ["The numbers that follow are only as calculated, and are too unsure to count as results. The response to a field didn't converge with the k-points of our usual mesh, and no finer one was run.", "Electronic permittivity ε∞, with the ions held: 7.02. Well below the gap and above the vibrations, the mean gives a refractive index of 2.649.", "Born charges in e, as means over directions: Zn +2.09 (principal values +1.83, +2.10 and +2.35), N1 −3.24 (principal values −3.54, −3.54 and −2.63), N2 −3.10.", "Where the gap without exact exchange is narrow or closed, as it is here, HSE06's electronic permittivity can be far off.", "The remaining notes are on the crystal's structure and ground state.", "Only estimates put some other structures of this formula higher, so one may still be lower. They rest partly on a stored DFT result in ABINIT's r²SCAN, shifted by a fit to the scale of our DFT code's r²SCAN, and partly on a structure that a learned potential relaxed, and DFT didn't.", "In r²SCAN, a gap as narrow as this crystal's is often half the real one, or less."]}, "run_times": {"this_property": ["Our DFT code, HSE06 single point (40 atoms, 3×3×3 k-mesh): 69 s on 16 vCPUs (AMD EPYC).", "Our DFT code, HSE06 DFPT permittivity and Born charges with their ground state (40 atoms, 3×3×3 k-mesh): 10 min on 16 vCPUs (AMD EPYC).", "Together these used 3.1 vCPU-hours."]}}